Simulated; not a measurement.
{"film": "amorphous In–Zn oxide (In:Zn = 1:5)", "defect": "one added H", "series": "Added H atoms in amorphous In–Zn oxide (In:Zn = 1:5), from site to site", "method": "Plane-wave PAW DFT in our DFT code, at the one k-point (¼, ¼, ¼) and at the film's own fixed lattice. r²SCAN found the structures, with the middle of a smooth cutoff at 330 eV in the searches and then at 540 eV. HSE06, DD-PBE0 and HISS are single points at those structures, at 510 eV. DD-PBE0 has 1/ε∞ = 0.253 of exact exchange, by the film's calculated ε∞, and HISS is a double range-separated hybrid. An even number of electrons was relaxed without spin, and then tested for a lower magnetic state in r²SCAN, but in the hybrids only at saddles with a narrow gap. \"HSE06, relaxed\" is no single point, but has each structure converged again in HSE06. At each charge DFT relaxed starting structures about the site, and for a full shell that stayed there a learned potential proposed more. The lowest form at the site was taken, which needn't be the lowest in the cell. Where hops were searched, it then settled, step by step, into any lower minimum that it reaches with its electrons kept, either over less than 0.2 eV or, if that minimum is no hop away, by a way no higher than its lowest hop. Values are for the settled form unless they say otherwise. H was searched throughout one sphere, of radius 3.5 Å about an O, so its forms lie at different places. At +1 it's a hydroxyl. At −1 it was searched as H⁻ on metal, and separately as a hydroxyl beside two electrons that metals trap within 4.2 Å of the H, and a level takes the lower of those in each method unless it says otherwise. That second search mostly began by drawing two metals together as the O between them made way. It had no learned potential, hops or settling, so how fast its form arises is unknown, and charge 0 wasn't started from it. A hop moves an O or H by over 1.5 Å to another site, or changes what an H is bonded to. It keeps any trapped electrons at every minimum and saddle on its way, and in r²SCAN has a barrier back of at least 0.15 eV. Its barrier is r²SCAN's highest saddle over the start, with no zero-point energy or correction for images. Where it has several, those within 0.1 eV of that one were tested too, and some lower ones, as where its prefactor is large. Its rate adds the waiting time over any of them that lengthens the wait by a quarter or more in some method. An untested one may still be the slowest. A rate is along that one way, and counts no time in any minimum but the start. A hop's end may fall further. A single hop may be undone, so these aren't the activation energies of diffusion. Climbing-image nudged elastic bands (NEBs) ran towards the likeliest neighbouring minima. A saddle was sought at each hump, and any that converged was relaxed down both sides, until saddles, or NEBs with no hump, joined the two ends, or a few rounds had run. The lowest hops found are given, with each sort of end in turn. Rates are from harmonic transition-state theory with quantum modes and no thermal expansion, times Skodje and Truhlar's tunnelling factor for a parabolic barrier. A prefactor is one saddle's rate divided by exp(−barrier/kT), so it includes the zero-point energy, which the barrier leaves out. Every method's rate has r²SCAN's prefactor, in which any other mode within 15 cm⁻¹ of zero counts as 15. The modes are the whole cell's, at the lower cutoff. Structures and charges are r²SCAN's. In, Ga and Zn count as bonded to O within 2.65, 2.35 and 2.5 Å, and to H within 2.45, 2.2 and 2.25. A bond to O is broken or made if it passes that by 0.15 Å on both sides. Coordinates are in Å from the O, the vacant site, the H or the middle of two H.", "film's_making": "The film is modelled by 6 cubic, periodic and stoichiometric cells of 150 atoms, with no surface and no hydrogen of their own. A learned potential cooled each from a melt, at 30 K/ps from 1,900 to 700 K, at no pressure. Most compositions were cooled more slowly, but those like this one then tend to crystallise. 2 more of this film's cells were dropped for beginning to crystallise. r²SCAN relaxed the cells to zero pressure, though a cube keeps a shear stress of about 1 GPa, and aged them: it put a vacancy (neutral, and +2) or a proton at each O, or a hydride beside each metal atom, relaxed, undid that and relaxed again, and kept any form that was over 0.04 eV lower with no O–O or metal–metal bond. A wider search can still find lower ones. A sputtered or ALD film isn't made so, and its structure may differ.", "known_errors": "At 34 sites r²SCAN's search was repeated with twice the effort and another seed. Of their 50 lowest barriers, 37 stayed within 0.05 eV. The rest moved by a median of 24%, and three several-fold, mostly as the defect began in another form. At the full cutoff and with opposite finite differences, 12 hops' r²SCAN prefactors moved by 0.08 of a decade (root mean square; 20%), but the harmonic approximation itself wasn't tested. Converged again in cells eight times as large, in r²SCAN at the lower cutoff, 61 barriers moved by 0.10 eV (root mean square; 12% of their mean), and most where the defect rearranges the film widely. Nine more had saddles whose filled level lay over r²SCAN's conduction edge or within 0.3 eV of it, and at least four of those ionised. Even with their electrons kept at the defect, the nine fell by 25% on average (17% in HSE06 at those structures), and two by over 75%. At the same structures, 31 r²SCAN barriers differed in VASP by 0.05 eV (root mean square; 6%). Against the RPA at the same structures, 36 barriers of defects with H were on average 12% lower in r²SCAN, and 7 to 8% in HSE06 and DD-PBE0, while HISS's scattered by 12%. For 24 of bare vacancies, the root mean square difference was 5% in HSE06 and DD-PBE0, 10% in r²SCAN and 14% in HISS. ", "lab_check": "We found no measurement of single hops in a film, or of H⁻'s, so only H⁺'s long-range diffusion was tested. For H⁺ in crystalline In₂O₃, HSE06's diffusivity at 450 °C was 6 times the measured one, within our bar of 30 times, but its activation energy was 44% (0.21 eV) too high, which misses our bar of 25%. In amorphous InGaZnO₄, HSE06's diffusivity (a geometric mean of eight cells) was off from four measured ones by a factor of 12 (from the logarithms' root mean square), within the bar of 30, being about 12 times too low at 100 °C and 19 times too high at 400. Its activation energy was 54% (0.44 eV) over the slope through those four, which misses the bar of 25%, and the other methods' were 46 to 68% over. The search was widened after the first comparison, in which HSE06 had a factor of 14 and 61%. The four are from one study, by way of a later paper's figure, of films rich in H whose ratio we took to be 1:1:1, and don't lie on one line: deuterium's slope up to 200 °C is 0.89 eV, and H's from 300 °C is 1.29. In crystalline ZnO, where we set no bar as measured slopes disagree, HSE06's diffusivity at 300 °C was about 85 times two measured ones, which traps may lower. Models of films' anneals and transistors' drift that were built on like calculations have missed their tests against measurements.", "cell": {"atoms": "In12 Zn60 O78", "side_Å": 12.24, "film's_density_g/cm³": 5.92}, "site": "cell 3, site 78, an O that was chosen at random, apart from its cell's others", "charges": [{"charge": "+1", "start": {"hydrogen_is": "a hydroxyl", "hydrogen": [{"nearest_O_Å": 0.975, "next_O_Å": 1.82, "between_those_O_Å": 2.78, "nearest_O's_metals": "Zn at 2.02 Å (4 O), Zn at 2.07 Å (4 O), Zn at 2.41 Å (5 O)", "Bader_charge_e": 0.59}]}, "search": "33 relaxations at neighbouring places, 56 NEBs and 60 saddles", "hops": [{"hop": "the proton moves to another O", "saddles_on_the_way": 3, "at_the_highest": "H turns on its O", "H_moves_Å": [3.39], "film's_change": {"furthest_move": "Zn by 1.05 Å", "move_over_0.5_Å": "5 Zn and 1 O", "bonds_broken": "4 Zn–O", "bonds_made": "2 Zn–O"}, "saddle": {"its_unstable_mode_moves_most": "H", "hydrogen": [{"nearest_O_Å": 0.973, "next_O_Å": 2.0, "between_those_O_Å": 2.73, "nearest_O's_metals": "Zn at 2.04 Å (4 O), Zn at 2.10 Å (4 O), Zn at 2.11 Å (4 O)", "Bader_charge_e": 0.58}], "atoms_within_3.5_Å_of_the_moving_H_xyz": "H 0.00 0.00 0.00; O -0.54 0.50 0.64; O -0.54 -1.45 -1.27; Zn -1.47 1.27 -1.00; Zn -0.74 -1.00 2.10; Zn 0.83 -2.31 -0.26; Zn 2.62 0.45 0.44; O 2.25 1.09 -1.40; O 2.39 -1.52 0.45; O -0.84 0.90 -2.77; Zn -1.34 1.80 2.08; Zn 1.11 0.53 -2.92; Zn -2.10 -2.36 -0.44; O -1.71 -2.50 1.42; O 0.97 -1.52 2.99", "imaginary_wavenumber_cm⁻¹": 439}, "end": {"hydrogen_is": "a hydroxyl", "hydrogen": [{"nearest_O_Å": 0.968, "next_O_Å": 2.69, "between_those_O_Å": 3.0, "nearest_O's_metals": "Zn at 2.01 Å (5 O), Zn at 2.07 Å (4 O), Zn at 2.11 Å (4 O)", "Bader_charge_e": 0.56}]}, "end_over_the_start_eV": {"r²SCAN": 0.36, "HSE06": 0.34, "DD-PBE0": 0.34, "HISS": 0.23, "HSE06, relaxed": 0.34}, "barrier_eV": {"r²SCAN": 0.76, "HSE06": 0.73, "DD-PBE0": 0.72, "HISS": 0.59, "HSE06, relaxed": 0.73}, "barrier's_range_across_methods": {"eV": 0.17, "percent_of_their_mean": 24}, "zero-point_change_eV": 0.03, "other_saddles_that_slow_it": [{"over_r²SCAN's_highest_eV": {"r²SCAN": -0.08, "HSE06": -0.01, "DD-PBE0": 0.01, "HISS": 0.2}, "imaginary_wavenumber_cm⁻¹": 704, "zero-point_change_eV": -0.11, "prefactor_THz": {"100 °C": 250.0, "250 °C": 99.0, "400 °C": 60.0}}, {"over_r²SCAN's_highest_eV": {"r²SCAN": -0.1, "HSE06": -0.09, "DD-PBE0": -0.09, "HISS": -0.03}, "imaginary_wavenumber_cm⁻¹": 63, "zero-point_change_eV": 0.02, "prefactor_THz": {"100 °C": 1.3, "250 °C": 1.3, "400 °C": 1.3}}], "rates": {"100 °C": {"prefactor_THz": 1.3, "log10_of_the_rate_per_second": {"r²SCAN": 1.8, "HSE06": 2.3, "DD-PBE0": 2.3, "HISS": 3.6, "HSE06, relaxed": 2.2}, "range_in_decades": 1.7, "H's_rate_over_D's": 1.6}, "250 °C": {"prefactor_THz": 1.5, "log10_of_the_rate_per_second": {"r²SCAN": 4.8, "HSE06": 5.1, "DD-PBE0": 5.2, "HISS": 6.1, "HSE06, relaxed": 5.1}, "range_in_decades": 1.2, "H's_rate_over_D's": 1.4}, "400 °C": {"prefactor_THz": 1.6, "log10_of_the_rate_per_second": {"r²SCAN": 6.4, "HSE06": 6.7, "DD-PBE0": 6.7, "HISS": 7.4, "HSE06, relaxed": 6.6}, "range_in_decades": 1.0, "H's_rate_over_D's": 1.4}}, "notes": ["Its rates, and H's over D's (in r²SCAN), count the other saddles given too, while the barrier and the prefactor beside them are those of r²SCAN's highest alone. A height over it is from single points at both saddles, as the search left them, with spin tested only at a narrow gap. Relaxed HSE06 takes HSE06's."]}, {"hop": "the proton moves to another O", "saddles_on_the_way": 2, "H_moves_Å": [1.49], "film's_change": {"furthest_move": "Zn by 1.07 Å", "move_over_0.5_Å": "4 Zn and 1 O", "bonds_broken": "3 Zn–O", "bonds_made": "2 Zn–O"}, "saddle": {"its_unstable_mode_moves_most": "H", "hydrogen": [{"nearest_O_Å": 1.224, "next_O_Å": 1.25, "between_those_O_Å": 2.46, "nearest_O's_metals": "Zn at 1.92 Å (3 O), Zn at 2.04 Å (4 O), Zn at 2.32 Å (5 O)", "Bader_charge_e": 0.61}], "atoms_within_3.5_Å_of_the_moving_H_xyz": "H 0.00 0.00 0.00; O -0.77 -0.25 0.92; O 0.91 0.15 -0.84; Zn 1.13 1.98 -0.27; Zn -1.52 -1.51 -0.88; Zn 0.48 -0.88 2.23; Zn 1.85 -1.54 -0.51; O -0.89 2.31 -0.15; O 0.10 -2.57 -0.77; O -1.57 -0.14 -2.27; Zn 0.28 0.20 -2.77; Zn -2.16 1.41 -1.31; Zn -2.35 -0.91 2.02; Zn -1.37 2.49 1.70", "imaginary_wavenumber_cm⁻¹": 1008}, "end": {"hydrogen_is": "a hydroxyl", "hydrogen": [{"nearest_O_Å": 0.985, "next_O_Å": 1.93, "between_those_O_Å": 2.89, "nearest_O's_metals": "Zn at 2.00 Å (4 O), Zn at 2.03 Å (4 O), Zn at 2.11 Å (4 O)", "Bader_charge_e": 0.58}]}, "end_over_the_start_eV": {"r²SCAN": 0.83, "HSE06": 0.86, "DD-PBE0": 0.86, "HISS": 0.9, "HSE06, relaxed": 0.86}, "barrier_eV": {"r²SCAN": 1.07, "HSE06": 1.11, "DD-PBE0": 1.12, "HISS": 1.19, "HSE06, relaxed": 1.12}, "barrier's_range_across_methods": {"eV": 0.12, "percent_of_their_mean": 11}, "zero-point_change_eV": -0.1, "rates": {"100 °C": {"prefactor_THz": 150.0, "log10_of_the_rate_per_second": {"r²SCAN": -0.2, "HSE06": -0.8, "DD-PBE0": -1.0, "HISS": -1.8, "HSE06, relaxed": -0.9}, "range_in_decades": 1.6, "H's_rate_over_D's": 5.1}, "250 °C": {"prefactor_THz": 44.0, "log10_of_the_rate_per_second": {"r²SCAN": 3.4, "HSE06": 2.9, "DD-PBE0": 2.8, "HISS": 2.2, "HSE06, relaxed": 2.9}, "range_in_decades": 1.2, "H's_rate_over_D's": 3.1}, "400 °C": {"prefactor_THz": 24.0, "log10_of_the_rate_per_second": {"r²SCAN": 5.4, "HSE06": 5.0, "DD-PBE0": 5.0, "HISS": 4.5, "HSE06, relaxed": 5.0}, "range_in_decades": 0.9, "H's_rate_over_D's": 2.5}}}, {"hop": "the proton moves to another O", "saddles_on_the_way": 2, "H_moves_Å": [3.47], "film's_change": {"furthest_move": "Zn by 1.04 Å", "move_over_0.5_Å": "5 Zn and 1 O", "bonds_broken": "4 Zn–O", "bonds_made": "3 Zn–O"}, "saddle": {"its_unstable_mode_moves_most": "H", "hydrogen": [{"nearest_O_Å": 0.963, "next_O_Å": 1.95, "between_those_O_Å": 2.71, "nearest_O's_metals": "Zn at 2.01 Å (4 O), Zn at 2.05 Å (4 O), Zn at 2.07 Å (4 O)", "Bader_charge_e": 0.56}], "atoms_within_3.5_Å_of_the_moving_H_xyz": "H 0.00 0.00 0.00; O 0.14 0.30 -0.91; O -0.26 -1.75 0.84; Zn -0.99 -0.15 1.82; Zn 2.20 0.18 -0.94; Zn -1.44 -0.34 -2.06; Zn 0.26 1.99 -1.97; Zn -0.28 -2.68 -0.92; O 0.53 0.01 2.94; O -0.54 2.79 1.05; O 3.10 0.62 0.77; O -2.76 0.49 1.66; O -0.59 -1.95 -2.67; Zn 1.19 -2.55 1.89; Zn -3.41 0.62 -0.24; O 2.55 -1.42 -1.92", "imaginary_wavenumber_cm⁻¹": 402}, "end": {"hydrogen_is": "a hydroxyl", "hydrogen": [{"nearest_O_Å": 0.981, "next_O_Å": 1.87, "between_those_O_Å": 2.83, "nearest_O's_metals": "Zn at 2.02 Å (4 O), Zn at 2.03 Å (4 O), Zn at 2.06 Å (4 O)", "Bader_charge_e": 0.59}]}, "end_over_the_start_eV": {"r²SCAN": -0.31, "HSE06": -0.3, "DD-PBE0": -0.31, "HISS": -0.32, "HSE06, relaxed": -0.3}, "barrier_eV": {"r²SCAN": 1.18, "HSE06": 1.26, "DD-PBE0": 1.27, "HISS": 1.3, "HSE06, relaxed": 1.27}, "barrier's_range_across_methods": {"eV": 0.12, "percent_of_their_mean": 9}, "zero-point_change_eV": 0.0, "rates": {"100 °C": {"prefactor_THz": 4.2, "log10_of_the_rate_per_second": {"r²SCAN": -3.3, "HSE06": -4.5, "DD-PBE0": -4.5, "HISS": -4.9, "HSE06, relaxed": -4.5}, "range_in_decades": 1.6, "H's_rate_over_D's": 1.6}, "250 °C": {"prefactor_THz": 4.2, "log10_of_the_rate_per_second": {"r²SCAN": 1.2, "HSE06": 0.4, "DD-PBE0": 0.4, "HISS": 0.1, "HSE06, relaxed": 0.4}, "range_in_decades": 1.1, "H's_rate_over_D's": 1.4}, "400 °C": {"prefactor_THz": 4.3, "log10_of_the_rate_per_second": {"r²SCAN": 3.8, "HSE06": 3.2, "DD-PBE0": 3.1, "HISS": 2.9, "HSE06, relaxed": 3.1}, "range_in_decades": 0.9, "H's_rate_over_D's": 1.4}}}], "notes": ["The search ended while the defect was still finding lower forms, so few of this one's hops were tried."]}, {"charge": "−1", "start": {"hydrogen_is": "H on metal", "hydrogen": [{"nearest_O_Å": 2.393, "its_metals": "Zn at 1.66 Å (3 O), Zn at 1.76 Å (4 O), Zn at 2.22 Å (4 O)", "Bader_charge_e": -0.46}]}, "search": "22 relaxations at neighbouring places, 15 NEBs and 20 saddles", "ionising": "It can give electrons to the conduction band, as it becomes a hydroxyl. In r²SCAN the lowest such way found has its top 0.88 eV over the start. That is only an upper bound, and has no rate, since the band lies well over its true edge at this k-point. That way is lower than any hop that was found at this charge, so in r²SCAN it would probably ionise first.", "hops": [{"hop": "H moves among the metals", "saddles_on_the_way": 2, "H_moves_Å": [4.09], "film's_change": {"furthest_move": "Zn by 1.25 Å", "move_over_0.5_Å": "1 Zn and 1 O", "bonds_broken": "2 Zn–O", "bonds_made": "1 In–O and 1 Zn–O"}, "saddle": {"its_unstable_mode_moves_most": "H", "hydrogen": [{"nearest_O_Å": 2.152, "its_metals": "Zn at 1.58 Å (3 O), Zn at 1.81 Å (4 O)", "Bader_charge_e": -0.4}], "atoms_within_3.5_Å_of_the_moving_H_xyz": "H 0.00 0.00 0.00; Zn -0.03 -0.37 -1.53; Zn -1.73 0.17 0.48; O 1.93 0.47 0.83; Zn 0.82 -0.41 2.11; O -2.12 -0.02 -1.41; O -1.19 -0.32 2.32; Zn 1.52 2.27 0.54; O -1.87 -2.24 0.24; O 0.16 1.00 -2.95; O 0.62 -1.87 -2.51; O -2.28 2.22 0.55; Zn -0.48 -3.02 1.28; O 1.18 -2.41 1.98; Zn -1.70 1.50 -2.53; In 3.38 -0.36 -0.30", "imaginary_wavenumber_cm⁻¹": 45}, "end": {"hydrogen_is": "H on metal", "hydrogen": [{"nearest_O_Å": 2.424, "its_metals": "Zn at 1.71 Å (4 O), Zn at 1.76 Å (3 O)", "Bader_charge_e": -0.45}]}, "end_over_the_start_eV": {"r²SCAN": 0.61, "HSE06": 0.63, "DD-PBE0": 0.63, "HISS": 0.63, "HSE06, relaxed": 0.63}, "barrier_eV": {"r²SCAN": 1.07, "HSE06": 1.1, "DD-PBE0": 1.09, "HISS": 1.05, "HSE06, relaxed": 1.1}, "barrier's_range_across_methods": {"eV": 0.05, "percent_of_their_mean": 5}, "zero-point_change_eV": 0.0, "rates": {"100 °C": {"prefactor_THz": 14.0, "log10_of_the_rate_per_second": {"r²SCAN": -1.4, "HSE06": -1.7, "DD-PBE0": -1.6, "HISS": -1.0, "HSE06, relaxed": -1.7}, "range_in_decades": 0.7, "H's_rate_over_D's": 1.1}, "250 °C": {"prefactor_THz": 16.0, "log10_of_the_rate_per_second": {"r²SCAN": 2.9, "HSE06": 2.7, "DD-PBE0": 2.7, "HISS": 3.1, "HSE06, relaxed": 2.6}, "range_in_decades": 0.5, "H's_rate_over_D's": 1.1}, "400 °C": {"prefactor_THz": 17.0, "log10_of_the_rate_per_second": {"r²SCAN": 5.2, "HSE06": 5.0, "DD-PBE0": 5.0, "HISS": 5.4, "HSE06, relaxed": 5.0}, "range_in_decades": 0.4, "H's_rate_over_D's": 1.1}}}, {"hop": "H moves among the metals", "saddles_on_the_way": 2, "H_moves_Å": [3.65], "film's_change": {"furthest_move": "O by 1.20 Å", "move_over_0.5_Å": "3 O", "bonds_broken": "1 In–O and 2 Zn–O", "bonds_made": "3 Zn–O"}, "saddle": {"its_unstable_mode_moves_most": "H", "hydrogen": [{"nearest_O_Å": 2.37, "its_metals": "Zn at 1.70 Å (3 O), Zn at 1.75 Å (4 O)", "Bader_charge_e": -0.42}], "atoms_within_3.5_Å_of_the_moving_H_xyz": "H 0.00 0.00 0.00; Zn 0.93 -0.88 1.11; Zn -0.18 -1.06 -1.38; O -0.28 0.00 2.35; O 1.93 0.69 -1.48; O -0.81 0.64 -2.33; Zn -1.95 -0.56 1.57; O 0.60 -2.50 -0.04; O 0.02 2.61 0.41; Zn -1.15 2.14 -1.17; In 2.03 1.84 0.12; Zn -0.62 2.00 2.27; O -2.03 -2.00 -1.55; O -3.32 0.20 0.45; Zn -3.09 -0.41 -1.34; O 1.04 -1.58 -2.84", "imaginary_wavenumber_cm⁻¹": 172}, "end": {"hydrogen_is": "H on metal", "hydrogen": [{"nearest_O_Å": 2.442, "its_metals": "Zn at 1.61 Å (3 O), In at 1.87 Å (4 O)", "Bader_charge_e": -0.39}]}, "end_over_the_start_eV": {"r²SCAN": 0.15, "HSE06": 0.12, "DD-PBE0": 0.12, "HISS": 0.01, "HSE06, relaxed": 0.13}, "barrier_eV": {"r²SCAN": 1.22, "HSE06": 1.25, "DD-PBE0": 1.26, "HISS": 1.27, "HSE06, relaxed": 1.25}, "barrier's_range_across_methods": {"eV": 0.04, "percent_of_their_mean": 4}, "zero-point_change_eV": -0.01, "rates": {"100 °C": {"prefactor_THz": 37.0, "log10_of_the_rate_per_second": {"r²SCAN": -2.9, "HSE06": -3.4, "DD-PBE0": -3.4, "HISS": -3.5, "HSE06, relaxed": -3.3}, "range_in_decades": 0.6, "H's_rate_over_D's": 1.2}, "250 °C": {"prefactor_THz": 37.0, "log10_of_the_rate_per_second": {"r²SCAN": 1.8, "HSE06": 1.5, "DD-PBE0": 1.5, "HISS": 1.4, "HSE06, relaxed": 1.5}, "range_in_decades": 0.4, "H's_rate_over_D's": 1.1}, "400 °C": {"prefactor_THz": 37.0, "log10_of_the_rate_per_second": {"r²SCAN": 4.4, "HSE06": 4.2, "DD-PBE0": 4.2, "HISS": 4.1, "HSE06, relaxed": 4.2}, "range_in_decades": 0.3, "H's_rate_over_D's": 1.1}}}]}], "note_on_the_runs": "A run of rough relaxations has up to four, with the time of all and the steps of the longest.", "run_times": ["rough r²SCAN relaxations of a search, in our DFT code, 15 runs (151 atoms): 65 to 1,007 s each on 4 vCPUs (AMD EPYC, Intel Xeon).", "rough r²SCAN bands, with their saddles and descents, in our DFT code, 67 runs (151 atoms): 75 to 4,510 s each on 8 vCPUs (AMD EPYC, Intel Xeon).", "rough r²SCAN bands, with their saddles and descents, in our DFT code, 4 runs (151 atoms): 282 to 854 s each on 4 vCPUs (AMD EPYC, Intel Xeon).", "r²SCAN saddle search and single point, in our DFT code, 6 runs (151 atoms): 170 to 660 s each on 8 vCPUs (AMD EPYC, Intel Xeon).", "single points in HSE06, DD-PBE0, HISS, with the search for lower states, in our DFT code, 10 runs (151 atoms): 34 to 76 s each on one H100.", "HSE06 saddle search and single point, in our DFT code, 5 runs (151 atoms): 21 to 48 s each on one H100.", "r²SCAN relaxation and single point, in our DFT code, 5 runs (151 atoms): 140 to 570 s each on 8 vCPUs (AMD EPYC, Intel Xeon).", "HSE06 relaxation and single point, in our DFT code, 5 runs (151 atoms): 22 to 27 s each on one H100.", "the whole cell's rough r²SCAN force constants, by finite differences, in our DFT code, 9 runs (151 atoms): 134 to 186 s each on one H100.", "single points in r²SCAN, HSE06, DD-PBE0, HISS, with the search for lower states, in our DFT code, 3 runs (151 atoms): 41 to 56 s each on one H100."]}